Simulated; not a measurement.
{"molecule": "CrCp(CO)2(NO)", "what": "How dicarbonyl(cyclopentadienyl)(nitrosyl)chromium ionises, takes up an electron and breaks into ions, in the gas", "formula": "C7H5CrNO3", "ligands": {"Cp": "cyclopentadienyl", "CO": "carbonyl", "NO": "nitrosyl"}, "about": "Each species is calculated as one molecule in vacuum, in its lowest form found. Molecules are chosen to fill series, and some have never been made.", "series": ["The ions of MCp(CO)2(NO), in the gas", "Ions by the loss of Cp from MCp(CO)2(NO), in the gas", "Ions by the loss of CO from MCp(CO)2(NO), in the gas", "Ions by the loss of NO from MCp(CO)2(NO), in the gas"], "method": {"program": "PySCF 2.15.1, with density fitting. Our own code converges most of its orbitals, by direct minimisation, moves the atoms, and does some of its sums in a faster order.", "structures": "Relaxed in ωB97X-D3(BJ) and def2-TZVP (def2-SVP on C and H past 12 atoms), with core potentials beyond Kr, and with diffuse s and p functions for an anion. Differences of its forces gave the harmonic vibrations. Hirshfeld's charges and spins rest on spherical, spin-restricted Hartree–Fock atoms in their ground configurations, with fractional fillings.", "search": "A neutral's shapes, conformers and spins were searched with the learned potential OrbMol-v2, and then with DFT. Each ion was relaxed in its likely spins, first in def2-SVP, from the neutral's structure, from forms that the potential proposed and, with up to 8 atoms, from stretched and bent ones. It's the lowest form that any start reached, even if its bonds changed. Other isomers weren't searched for, and may lie lower.", "energies": "Differences of single points on those structures, with all electrons and scalar relativity (X2C), in x2c-TZVPPall with diffuse s, p and d functions (on H, x2c-TZVPall with a diffuse s). Each electronic state is the lowest found in ωB97X-D3(BJ), and the other methods start from it. Open shells are unrestricted, and so is a singlet where that was found to lower it. The main method is ωB97M-V, whose VV10 term is added after convergence, and B2GP-PLYP is a double hybrid. Each species has the spin that is lowest in ωB97M-V, unless all three other functionals put another lower. PBE0, and r²SCAN more so, tend to spread a hole or an extra electron too widely, which makes such ions too stable. An anion counts only if it holds its electron, in ωB97M-V and at its own structure, since the energy of one that doesn't depends on the basis.", "shared_terms": "Every method's value includes the same spin–orbit shift, from two-component X2C with Boettger's screening, in a split-valence basis, with 30% exact and 70% non-collinear Slater exchange, whose spin part is scaled where a transition metal's spin would otherwise change. In tests that scaling itself lowered a state by up to 0.14 eV (2% of an ionisation energy), and which states had it isn't recorded. The shift can also miss much of a degenerate level's lowering, which matters most in small radicals of heavy metals. Adiabatic values and thresholds are for 0 K, with the same unscaled zero-point energies. Vertical ones have none. An affinity is positive where the anion lies below the neutral.", "neutrals_whose_search_was_refined_in_PBE0-D3(BJ)_in_dft": ["CrCp(CO)2(NO)", "Cr(CO)2(NO)", "Cp", "CrCp(CO)(NO)", "CO", "CrCp(CO)2", "NO"]}, "checks_against_measurements": ["On 24 measured vertical ionisation energies of transition metals' compounds (d⁰ and d¹⁰ halides and oxides, metallocenes and two carbonyls), ωB97M-V is off by a mean of 0.22 eV (2.3%), which passes the limit of 5% that was set beforehand, as do its trends. It had no case like this one, so this counts as unchecked.", "On 23 measured adiabatic ionisation energies of transition metals' compounds (small oxides, carbonyls, Cp compounds and three monofluorides), ωB97M-V is off by a mean of 0.22 eV (2.9%), which passes the limit of 5% that was set beforehand, as do its trends. It had no case like this one, so this counts as unchecked.", "On 36 measured adiabatic electron affinities of transition metals' compounds (mostly oxides and carbonyls, with only two halides), ωB97M-V is off by a mean of 0.20 eV (9.8%), which passes the limit of 12% that was set beforehand, as do its trends. It had no case like this one, so this counts as unchecked.", "On 14 measured vertical detachment energies (two thirds of them of metal halides' closed-shell anions), ωB97M-V is off by a mean of 0.13 eV (2.7%), but that is too few to judge. It gave no value for 1 more. Its mean signed error is -2.0%, and its largest is 0.22 eV. Its differences between related molecules are 17% off, and 5 of the 5 that are clearly not zero have the right sign. The other methods' mean errors are PBE0-D3(BJ) 11.1% on 14, r²SCAN-D4 15.0% on 14, B2GP-PLYP-D3(BJ) 5.4% on 14, CCSD(T) 1.2% on 14.", "On 16 measured thresholds of dissociative ionisation (of halomethanes, three hydrides and three carbonyls), ωB97M-V is off by a mean of 0.25 eV (2.1%), which passes the limit of 3% that was set beforehand, as do its trends. It had no case like this one, so this counts as unchecked.", "Vertical affinities and the other thresholds have no check of their own."], "check_of_the_search": "120 of these molecules, of up to 25 atoms, were drawn at random and calculated again from other starts, with twice the search. Of 63 main-group ones, 59 kept their ionisation energies and adiabatic affinity within 0.05 eV (about 0.5% of an ionisation energy), and in 1 a value changed by over 0.2 eV or only one search found the ion. Of 57 with a transition metal, 54 kept their ionisation energies and adiabatic affinity within 0.05 eV (about 0.5% of an ionisation energy), and in none a value changed by over 0.2 eV or only one search found the ion.", "check_in_a_second_code": "Psi4 1.11 repeated ωB97M-V's single points for 56 small molecules drawn at random, from its own first guess and with no search for the electronic state. Of 99 adiabatic ionisation energies and affinities, 88 agree within 0.02 eV (about 0.2% of an ionisation energy, or 1% of an affinity), and 9 differ by over 0.1 eV. In 8 of those Psi4's total energies are the higher, as they would be if it stopped in a higher state. The median difference is 0.3 meV. ", "doubts": ["Some of these results are doubtful; see the notes after them."], "ionisation": {"vertical_ionisation_energy": {"eV": {"ωB97M-V": 7.48, "PBE0-D3(BJ)": 7.57, "r²SCAN-D4": 7.68, "B2GP-PLYP-D3(BJ)": 9.68}, "agreement": "They agree on its sign, and span 2.20 eV (29% of ωB97M-V's).", "of_which_eV": {"spin–orbit": 0.0}}, "adiabatic_ionisation_energy": {"eV": {"ωB97M-V": 7.04, "PBE0-D3(BJ)": 7.3, "r²SCAN-D4": 7.54, "B2GP-PLYP-D3(BJ)": 9.5}, "agreement": "They agree on its sign, and span 2.46 eV (35% of ωB97M-V's).", "of_which_eV": {"zero-point": -0.05, "spin–orbit": 0.0}}, "the_ion's_relaxation_from_the_neutral's_structure_in_ωB97M-V_eV": -0.39, "the_orbital_that_is_emptied_in_ωB97M-V": {"percent_on": {"Cr 3d": 70, "C 2p": 14, "O 2p": 13}, "rms_radius_Å": 1.5, "without_that_electron_it_is_a": "doublet"}}, "attachment": {"adiabatic_electron_affinity": {"eV": {"ωB97M-V": 0.78, "PBE0-D3(BJ)": 0.79, "r²SCAN-D4": 0.83, "B2GP-PLYP-D3(BJ)": -1.13}, "agreement": "They disagree on its sign, and span 1.96 eV (251% of ωB97M-V's).", "of_which_eV": {"zero-point": 0.1, "spin–orbit": 0.0}}, "anion's_vertical_detachment_energy": {"eV": {"ωB97M-V": 1.61, "PBE0-D3(BJ)": 1.64, "r²SCAN-D4": 1.61, "B2GP-PLYP-D3(BJ)": 1.96}, "agreement": "They agree on its sign, and span 0.35 eV (22% of ωB97M-V's).", "of_which_eV": {"spin–orbit": 0.0}}, "the_extra_electron's_orbital_in_the_relaxed_anion_in_ωB97M-V": {"percent_on": {"Cr 3d": 50, "N 2p": 19, "O 2p": 14, "C 2p": 12}, "rms_radius_Å": 1.8, "note": "One of the two states is a broken-symmetry singlet, which can make this orbital too local.", "without_that_electron_it_is_a": "singlet"}, "notes": ["At the neutral's structure, CrCp(CO)2(NO)⁻ isn't bound in these calculations, so no vertical affinity is given.", "With its dipole of 2.9 D in ωB97M-V, the neutral may hold an electron very weakly at its own structure, farther out than these bases reach."]}, "breaking": {"a_threshold_is": "The least energy that an electron has to bring, for two parts at rest in their lowest forms. An ion can appear later than that, since no barrier or rate of breaking is calculated, and attachment happens only at the molecule's resonances, which aren't calculated either. A negative threshold means that the step gives out energy. To break a bond into neutrals or an ion pair, an electron usually has to excite the molecule first, which can take several eV more than the energy given. Only the breaks that are listed were calculated, and another, such as one within a ligand or the loss of H2 or HX, may need less.", "breaks": [{"parts": [{"species": "Cr(CO)2(NO)", "name": "dicarbonyl(nitrosyl)chromium", "spins": {"Cr(CO)2(NO)": "quartet", "Cr(CO)2(NO)⁺": "quintet", "Cr(CO)2(NO)⁻": "triplet"}, "in_ωB97M-V_eV": {"adiabatic ionisation energy": 6.82, "adiabatic electron affinity": 1.29}}, {"species": "Cp", "name": "cyclopentadienyl radical", "spins": {"Cp": "doublet", "Cp⁺": "triplet", "Cp⁻": "singlet"}, "in_ωB97M-V_eV": {"adiabatic ionisation energy": 8.32, "adiabatic electron affinity": 1.78}}], "thresholds": [{"bond dissociation energy at 0 K": "CrCp(CO)2(NO) → Cr(CO)2(NO) + Cp", "eV": {"ωB97M-V": 4.07, "PBE0-D3(BJ)": 4.25, "r²SCAN-D4": 4.81, "B2GP-PLYP-D3(BJ)": 6.69}, "agreement": "They agree on its sign, and span 2.62 eV (64% of ωB97M-V's).", "of_which_eV": {"zero-point": -0.35, "spin–orbit": 0.0}}, {"dissociative ionisation": "e⁻ + CrCp(CO)2(NO) → Cr(CO)2(NO)⁺ + Cp + 2 e⁻", "eV": {"ωB97M-V": 10.89, "PBE0-D3(BJ)": 11.35, "r²SCAN-D4": 12.3, "B2GP-PLYP-D3(BJ)": 13.38}, "agreement": "They agree on its sign, and span 2.49 eV (23% of ωB97M-V's).", "of_which_eV": {"zero-point": -0.35, "spin–orbit": 0.0}, "dissociation_energy_of_CrCp(CO)2(NO)⁺_into_these_in_ωB97M-V_eV": 3.85}, {"dissociative ionisation": "e⁻ + CrCp(CO)2(NO) → Cr(CO)2(NO) + Cp⁺ + 2 e⁻", "eV": {"ωB97M-V": 12.39, "PBE0-D3(BJ)": 12.5, "r²SCAN-D4": 13.01, "B2GP-PLYP-D3(BJ)": 14.87}, "agreement": "They agree on its sign, and span 2.48 eV (20% of ωB97M-V's).", "of_which_eV": {"zero-point": -0.27, "spin–orbit": 0.0}, "dissociation_energy_of_CrCp(CO)2(NO)⁺_into_these_in_ωB97M-V_eV": 5.35}, {"dissociative attachment": "e⁻ + CrCp(CO)2(NO) → Cr(CO)2(NO)⁻ + Cp", "eV": {"ωB97M-V": 2.79, "PBE0-D3(BJ)": 2.74, "r²SCAN-D4": 3.08, "B2GP-PLYP-D3(BJ)": 5.22}, "agreement": "They agree on its sign, and span 2.48 eV (89% of ωB97M-V's).", "of_which_eV": {"zero-point": -0.35, "spin–orbit": 0.0}, "dissociation_energy_of_CrCp(CO)2(NO)⁻_into_these_in_ωB97M-V_eV": 3.57}, {"dissociative attachment": "e⁻ + CrCp(CO)2(NO) → Cr(CO)2(NO) + Cp⁻", "eV": {"ωB97M-V": 2.29, "PBE0-D3(BJ)": 2.52, "r²SCAN-D4": 3.12, "B2GP-PLYP-D3(BJ)": 4.85}, "agreement": "They agree on its sign, and span 2.56 eV (112% of ωB97M-V's).", "of_which_eV": {"zero-point": -0.35, "spin–orbit": 0.0}, "dissociation_energy_of_CrCp(CO)2(NO)⁻_into_these_in_ωB97M-V_eV": 3.07}, {"ion pair": "e⁻ + CrCp(CO)2(NO) → Cr(CO)2(NO)⁺ + Cp⁻ + e⁻", "eV": {"ωB97M-V": 9.11, "PBE0-D3(BJ)": 9.62, "r²SCAN-D4": 10.61, "B2GP-PLYP-D3(BJ)": 11.55}, "agreement": "They agree on its sign, and span 2.44 eV (27% of ωB97M-V's).", "of_which_eV": {"zero-point": -0.35, "spin–orbit": 0.0}}]}, {"parts": [{"species": "CrCp(CO)(NO)", "name": "carbonyl(cyclopentadienyl)(nitrosyl)chromium", "spins": {"CrCp(CO)(NO)": "triplet", "CrCp(CO)(NO)⁺": "doublet", "CrCp(CO)(NO)⁻": "doublet"}, "in_ωB97M-V_eV": {"adiabatic ionisation energy": 7.16, "adiabatic electron affinity": 1.01}}, {"species": "CO", "name": "carbon monoxide", "spins": {"CO": "singlet", "CO⁺": "doublet"}, "in_ωB97M-V_eV": {"adiabatic ionisation energy": 14.21}, "notes": ["No form of CO⁻ was found that holds its electron and lies less than 1 eV above CO, in ωB97X-D3(BJ) and without zero-point energy."]}], "thresholds": [{"bond dissociation energy at 0 K": "CrCp(CO)2(NO) → CrCp(CO)(NO) + CO", "eV": {"ωB97M-V": 1.13, "PBE0-D3(BJ)": 1.49, "r²SCAN-D4": 2.07, "B2GP-PLYP-D3(BJ)": 3.83}, "agreement": "They agree on its sign, and span 2.70 eV (239% of ωB97M-V's).", "of_which_eV": {"zero-point": -0.18, "spin–orbit": 0.0}}, {"dissociative ionisation": "e⁻ + CrCp(CO)2(NO) → CrCp(CO)(NO)⁺ + CO + 2 e⁻", "eV": {"ωB97M-V": 8.28, "PBE0-D3(BJ)": 8.75, "r²SCAN-D4": 9.27, "B2GP-PLYP-D3(BJ)": 10.85}, "agreement": "They agree on its sign, and span 2.57 eV (31% of ωB97M-V's).", "of_which_eV": {"zero-point": -0.15, "spin–orbit": 0.0}, "dissociation_energy_of_CrCp(CO)2(NO)⁺_into_these_in_ωB97M-V_eV": 1.24}, {"dissociative ionisation": "e⁻ + CrCp(CO)2(NO) → CrCp(CO)(NO) + CO⁺ + 2 e⁻", "eV": {"ωB97M-V": 15.34, "PBE0-D3(BJ)": 15.46, "r²SCAN-D4": 15.9, "B2GP-PLYP-D3(BJ)": 17.86}, "agreement": "They agree on its sign, and span 2.52 eV (16% of ωB97M-V's).", "of_which_eV": {"zero-point": -0.18, "spin–orbit": 0.0}, "dissociation_energy_of_CrCp(CO)2(NO)⁺_into_these_in_ωB97M-V_eV": 8.3}, {"dissociative attachment": "e⁻ + CrCp(CO)2(NO) → CrCp(CO)(NO)⁻ + CO", "eV": {"ωB97M-V": 0.12, "PBE0-D3(BJ)": 0.37, "r²SCAN-D4": 0.63, "B2GP-PLYP-D3(BJ)": 3.05}, "agreement": "They agree on its sign, and span 2.93 eV (2442% of ωB97M-V's).", "of_which_eV": {"zero-point": -0.21, "spin–orbit": 0.0}, "dissociation_energy_of_CrCp(CO)2(NO)⁻_into_these_in_ωB97M-V_eV": 0.9}, {"ion pair": "e⁻ + CrCp(CO)2(NO) → CrCp(CO)(NO)⁻ + CO⁺ + e⁻", "eV": {"ωB97M-V": 14.33, "PBE0-D3(BJ)": 14.34, "r²SCAN-D4": 14.46, "B2GP-PLYP-D3(BJ)": 17.07}, "agreement": "They agree on its sign, and span 2.74 eV (19% of ωB97M-V's).", "of_which_eV": {"zero-point": -0.21, "spin–orbit": 0.0}}]}, {"parts": [{"species": "CrCp(CO)2", "name": "dicarbonyl(cyclopentadienyl)chromium", "spins": {"CrCp(CO)2": "quartet", "CrCp(CO)2⁺": "quintet", "CrCp(CO)2⁻": "triplet"}, "in_ωB97M-V_eV": {"adiabatic ionisation energy": 6.28, "adiabatic electron affinity": 0.93}}, {"species": "NO", "name": "nitric oxide", "spins": {"NO": "doublet", "NO⁺": "singlet", "NO⁻": "triplet"}, "in_ωB97M-V_eV": {"adiabatic ionisation energy": 9.35, "adiabatic electron affinity": 0.11}}], "thresholds": [{"bond dissociation energy at 0 K": "CrCp(CO)2(NO) → CrCp(CO)2 + NO", "eV": {"ωB97M-V": 2.1, "PBE0-D3(BJ)": 2.45, "r²SCAN-D4": 3.26, "B2GP-PLYP-D3(BJ)": 4.58}, "agreement": "They agree on its sign, and span 2.48 eV (118% of ωB97M-V's).", "of_which_eV": {"zero-point": -0.15, "spin–orbit": 0.0}}, {"dissociative ionisation": "e⁻ + CrCp(CO)2(NO) → CrCp(CO)2⁺ + NO + 2 e⁻", "eV": {"ωB97M-V": 8.39, "PBE0-D3(BJ)": 8.98, "r²SCAN-D4": 10.07, "B2GP-PLYP-D3(BJ)": 10.85}, "agreement": "They agree on its sign, and span 2.46 eV (29% of ωB97M-V's).", "of_which_eV": {"zero-point": -0.2, "spin–orbit": 0.0}, "dissociation_energy_of_CrCp(CO)2(NO)⁺_into_these_in_ωB97M-V_eV": 1.35}, {"dissociative ionisation": "e⁻ + CrCp(CO)2(NO) → CrCp(CO)2 + NO⁺ + 2 e⁻", "eV": {"ωB97M-V": 11.45, "PBE0-D3(BJ)": 12.02, "r²SCAN-D4": 12.85, "B2GP-PLYP-D3(BJ)": 13.91}, "agreement": "They agree on its sign, and span 2.46 eV (21% of ωB97M-V's).", "of_which_eV": {"zero-point": -0.12, "spin–orbit": 0.0}, "dissociation_energy_of_CrCp(CO)2(NO)⁺_into_these_in_ωB97M-V_eV": 4.41}, {"dissociative attachment": "e⁻ + CrCp(CO)2(NO) → CrCp(CO)2⁻ + NO", "eV": {"ωB97M-V": 1.17, "PBE0-D3(BJ)": 1.38, "r²SCAN-D4": 1.97, "B2GP-PLYP-D3(BJ)": 3.6}, "agreement": "They agree on its sign, and span 2.43 eV (208% of ωB97M-V's).", "of_which_eV": {"zero-point": -0.22, "spin–orbit": 0.0}, "dissociation_energy_of_CrCp(CO)2(NO)⁻_into_these_in_ωB97M-V_eV": 1.95}, {"dissociative attachment": "e⁻ + CrCp(CO)2(NO) → CrCp(CO)2 + NO⁻", "eV": {"ωB97M-V": 2.0, "PBE0-D3(BJ)": 2.25, "r²SCAN-D4": 2.97, "B2GP-PLYP-D3(BJ)": 4.51}, "agreement": "They agree on its sign, and span 2.51 eV (125% of ωB97M-V's).", "of_which_eV": {"zero-point": -0.19, "spin–orbit": 0.0}, "dissociation_energy_of_CrCp(CO)2(NO)⁻_into_these_in_ωB97M-V_eV": 2.78}, {"ion pair": "e⁻ + CrCp(CO)2(NO) → CrCp(CO)2⁺ + NO⁻ + e⁻", "eV": {"ωB97M-V": 8.28, "PBE0-D3(BJ)": 8.78, "r²SCAN-D4": 9.78, "B2GP-PLYP-D3(BJ)": 10.79}, "agreement": "They agree on its sign, and span 2.51 eV (30% of ωB97M-V's).", "of_which_eV": {"zero-point": -0.24, "spin–orbit": 0.0}}]}], "notes": ["In ωB97M-V the lowest dissociative ionisation here is e⁻ + CrCp(CO)2(NO) → CrCp(CO)(NO)⁺ + CO + 2 e⁻, at 8.28 eV. It's the lowest in the other methods too.", "In ωB97M-V the lowest dissociative attachment here is e⁻ + CrCp(CO)2(NO) → CrCp(CO)(NO)⁻ + CO, at 0.12 eV. It's the lowest in the other methods too."]}, "structures": [{"species": "CrCp(CO)2(NO)", "spin": "singlet", "in_ωB97X-D3(BJ)": {"parts": [{"part": "Cr", "count": 1, "Hirshfeld_charge_e": 0.31}, {"part": "Cp", "count": 1, "distances_Å": {"Cr–C": [2.194, 2.196, 2.197, 2.198, 2.198]}, "Hirshfeld_charge_e": -0.01}, {"part": "CO", "count": 2, "distances_Å": {"Cr–C": 1.865}, "Hirshfeld_charge_e": -0.07}, {"part": "NO", "count": 1, "distances_Å": {"Cr–N": 1.656}, "Hirshfeld_charge_e": -0.17}], "angles_degrees": {"C–Cr–C": [92], "C–Cr–Cp": [120, 121], "C–Cr–N": [94], "Cp–Cr–N": [127]}, "zero_point_energy_eV": 3.056, "atoms_Å": "Cr 0.000 0.000 0.000; C 1.358 1.065 1.362; C 0.390 0.371 2.131; C -0.899 0.884 1.796; C -0.714 1.909 0.818; C 0.674 2.018 0.548; H 2.433 0.892 1.378; H 0.596 -0.419 2.852; H -1.848 0.570 2.226; H -1.502 2.504 0.359; H 1.136 2.700 -0.165; C -0.197 -1.807 0.416; O -0.286 -2.916 0.684; C -1.515 -0.033 -1.086; O -2.438 -0.022 -1.764; N 1.053 -0.280 -1.248; O 1.826 -0.433 -2.099"}}, {"species": "CrCp(CO)2(NO)⁺", "spin": "doublet", "⟨S²⟩_in_ωB97M-V": 1.23, "spins_relaxed": ["doublet", "quartet"], "starts_relaxed": {"by the learned potential": 56, "by DFT": 5}, "in_ωB97X-D3(BJ)": {"parts": [{"part": "Cr", "count": 1, "Hirshfeld_charge_e": 0.43, "Hirshfeld_spin": 1.63}, {"part": "Cp", "count": 1, "distances_Å": {"Cr–C": [2.181, 2.193, 2.199, 2.205, 2.207]}, "Hirshfeld_charge_e": 0.26, "Hirshfeld_spin": 0.01}, {"part": "CO", "count": 2, "distances_Å": {"Cr–C": 2.023}, "Hirshfeld_charge_e": 0.17, "Hirshfeld_spin": 0.06}, {"part": "NO", "count": 1, "distances_Å": {"Cr–N": 1.713}, "Hirshfeld_charge_e": -0.03, "Hirshfeld_spin": -0.76}], "angles_degrees": {"C–Cr–C": [95], "C–Cr–Cp": [121], "C–Cr–N": [94, 95], "Cp–Cr–N": [125]}, "zero_point_energy_eV": 3.01, "atoms_Å": "Cr 0.000 0.000 0.000; C -1.421 1.669 -0.242; C -0.714 1.496 -1.457; C 0.676 1.713 -1.190; C 0.816 2.034 0.184; C -0.473 1.980 0.783; H -2.501 1.583 -0.112; H -1.154 1.260 -2.427; H 1.487 1.659 -1.918; H 1.753 2.250 0.699; H -0.698 2.176 1.832; C -1.483 -1.057 0.883; O -2.297 -1.636 1.397; C 0.305 -1.347 -1.482; O 0.501 -2.089 -2.302; N 1.227 -0.634 1.013; O 2.077 -0.971 1.703"}}, {"species": "CrCp(CO)2(NO)⁻", "spin": "doublet", "⟨S²⟩_in_ωB97M-V": 0.95, "spins_relaxed": ["doublet", "quartet"], "starts_relaxed": {"by the learned potential": 52, "by DFT": 6}, "in_ωB97X-D3(BJ)": {"parts": [{"part": "Cr", "count": 1, "Hirshfeld_charge_e": 0.27, "Hirshfeld_spin": -0.21}, {"part": "Cp", "count": 1, "distances_Å": {"Cr–C": [2.228, 2.229, 2.233, 2.266, 2.267]}, "Hirshfeld_charge_e": -0.36, "Hirshfeld_spin": 0.04}, {"part": "CO", "count": 2, "distances_Å": {"Cr–C": 1.81}, "Hirshfeld_charge_e": -0.27, "Hirshfeld_spin": 0.0}, {"part": "NO", "count": 1, "distances_Å": {"Cr–N": 1.806}, "Hirshfeld_charge_e": -0.39, "Hirshfeld_spin": 1.18}], "angles_degrees": {"C–Cr–C": [84], "C–Cr–Cp": [125], "C–Cr–N": [95], "Cp–Cr–N": [122]}, "zero_point_energy_eV": 2.953, "atoms_Å": "Cr 0.000 0.000 0.000; C 1.395 1.177 1.343; C 0.458 0.454 2.133; C -0.847 0.943 1.838; C -0.712 1.942 0.830; C 0.672 2.096 0.538; H 2.473 1.012 1.318; H 0.699 -0.333 2.849; H -1.780 0.595 2.279; H -1.527 2.499 0.370; H 1.097 2.762 -0.214; C -0.200 -1.772 0.307; O -0.362 -2.911 0.509; C -1.450 -0.202 -1.064; O -2.400 -0.351 -1.726; N 1.211 -0.192 -1.326; O 1.639 -0.717 -2.320"}}], "notes_on_the_results": {"doubts": ["ωB97M-V lies 0.59 eV outside the other functionals' range for e⁻ + CrCp(CO)2(NO) → CrCp(CO)2⁺ + NO + 2 e⁻ (and over 0.3 eV for 7 more thresholds), so the main value is unsure. In smaller compounds of transition metals where it did so, CCSD(T) usually lay towards the others.", "The double hybrid lies 2.61 eV outside the other functionals' range for e⁻ + CrCp(CO)2(NO) → CrCp(CO)(NO)⁻ + CO⁺ + e⁻ (and over 0.6 eV for the adiabatic electron affinity, the adiabatic ionisation energy, the vertical ionisation energy and 16 more thresholds). Either side may be wrong, as where one determinant describes a species badly.", "In ωB97M-V, CrCp(CO)2(NO)⁺ is a mixture of spins (⟨S²⟩ is 1.23, against 0.75 for a pure doublet), and no energy is corrected for that.", "In ωB97M-V, CrCp(CO)2(NO)⁻ is a mixture of spins (⟨S²⟩ is 0.95, against 0.75 for a pure doublet), and no energy is corrected for that.", "In ωB97M-V, Cr(CO)2(NO) is a mixture of spins (⟨S²⟩ is 5.00, against 3.75 for a pure quartet), and no energy is corrected for that.", "The methods disagree on the spin of Cr(CO)2(NO)⁺: the triplet is lower in r²SCAN-D4, by up to 0.15 eV. The relaxed Cr(CO)2(NO)⁺ is taken as the quintet in every method.", "In ωB97M-V, Cr(CO)2(NO)⁺ is a mixture of spins (⟨S²⟩ is 6.82, against 6.00 for a pure quintet), and no energy is corrected for that.", "In ωB97M-V, Cr(CO)2(NO)⁻ is a mixture of spins (⟨S²⟩ is 3.29, against 2.00 for a pure triplet), and no energy is corrected for that.", "In ωB97M-V, CrCp(CO)(NO) is a mixture of spins (⟨S²⟩ is 2.82, against 2.00 for a pure triplet), and no energy is corrected for that.", "The methods disagree on the spin of CrCp(CO)(NO)⁺: the quartet is lower in PBE0-D3(BJ) and B2GP-PLYP-D3(BJ), by up to 0.06 eV. The relaxed CrCp(CO)(NO)⁺ is taken as the doublet in every method.", "In ωB97M-V, CrCp(CO)(NO)⁺ is a mixture of spins (⟨S²⟩ is 1.73, against 0.75 for a pure doublet), and no energy is corrected for that.", "In ωB97M-V, CrCp(CO)(NO)⁻ is a mixture of spins (⟨S²⟩ is 1.38, against 0.75 for a pure doublet), and no energy is corrected for that.", "In the reference determinant of B2GP-PLYP-D3(BJ), CrCp(CO)2 is a mixture of spins (⟨S²⟩ is 4.22, against 3.75 for a pure quartet), which makes B2GP-PLYP-D3(BJ) less sure.", "The methods disagree on the spin of CrCp(CO)2⁻: the singlet is lower in B2GP-PLYP-D3(BJ), by up to 0.54 eV. The relaxed CrCp(CO)2⁻ is taken as the triplet in every method.", "In ωB97M-V, CrCp(CO)2⁻ is a mixture of spins (⟨S²⟩ is 2.21, against 2.00 for a pure triplet), and no energy is corrected for that.", "In ωB97M-V, CrCp(CO)2(NO)⁺ at the neutral's structure is a mixture of spins (⟨S²⟩ is 0.97, against 0.75 for a pure doublet), and no energy is corrected for that.", "In ωB97M-V, CrCp(CO)2(NO) at the anion's structure is a mixture of spins (⟨S²⟩ is 0.87, against 0.00 for a pure singlet), and no energy is corrected for that."]}, "run_times": ["ωB97X-D3(BJ) relaxations of a neutral species, with its vibrations, and its single points in four functionals and with spin–orbit coupling, and its ions at that structure, its Hartree–Fock orbitals and its dipole in small fields, in PySCF (17 atoms): 1,372 s on 16 vCPUs (Intel Xeon).", "search over the ions' shapes, conformers and spins, with the learned potential OrbMol-v2, 5 runs (7 to 17 atoms): 28 to 228 s each on 4 vCPUs (AMD EPYC).", "ωB97X-D3(BJ) relaxations of a cation, with its vibrations, and its single points in four functionals and with spin–orbit coupling, in PySCF (17 atoms): 1,475 s on 16 vCPUs (AMD EPYC).", "ωB97X-D3(BJ) relaxations of an anion, with its vibrations, and its single points in four functionals and with spin–orbit coupling, in PySCF (17 atoms): 4,197 s on 16 vCPUs (AMD EPYC).", "ωB97X-D3(BJ) relaxations of a neutral species, with its vibrations, and its single points in four functionals and with spin–orbit coupling, and its ions at that structure, its Hartree–Fock orbitals and its dipole in small fields, in PySCF, 3 runs (7 to 15 atoms): 1,113 to 3,094 s each on 8 vCPUs (AMD EPYC).", "ωB97X-D3(BJ) relaxations of a cation, with its vibrations, and its single points in four functionals and with spin–orbit coupling, in PySCF, 3 runs (7 to 15 atoms): 2,043 to 3,043 s each on 8 vCPUs (AMD EPYC).", "ωB97X-D3(BJ) relaxations of an anion, with its vibrations, and its single points in four functionals and with spin–orbit coupling, in PySCF, 3 runs (7 to 15 atoms): 2,236 to 4,324 s each on 8 vCPUs (AMD EPYC, Intel Xeon).", "ωB97X-D3(BJ) relaxations of a neutral species, with its vibrations, and its single points in four functionals and with spin–orbit coupling, and its ions at that structure, its Hartree–Fock orbitals and its dipole in small fields, in PySCF, 3 runs (2 to 10 atoms): 21 to 519 s each on 4 vCPUs (AMD EPYC).", "ωB97X-D3(BJ) relaxations of a cation, with its vibrations, and its single points in four functionals and with spin–orbit coupling, in PySCF, 3 runs (2 to 10 atoms): 20 to 537 s each on 4 vCPUs (AMD EPYC).", "ωB97X-D3(BJ) relaxations of an anion, with its vibrations, and its single points in four functionals and with spin–orbit coupling, in PySCF, 2 runs (2 to 10 atoms): 55 to 441 s each on 4 vCPUs (AMD EPYC).", "ωB97X-D3(BJ) relaxations of an anion, in PySCF (2 atoms): 14 s on 4 vCPUs (AMD EPYC).", "a repeat of two charges' ωB97M-V single points, for the orbital between them, in PySCF (17 atoms): 272 s on 16 vCPUs (Intel Xeon)."]}